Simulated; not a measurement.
{"formula": "BaSnSiS4", "space_group": "P2_1/m", "property": "lattice thermal conductivity", "of": {"temperature_K": 300}, "method": {"name": "harmonic phonons by finite displacements in r²SCAN+rVV10", "program": "Our DFT code for the forces and phonopy 4.13 for the interpolation, with our own scripts for the force constants and sums", "known_error": "In our tests of r²SCAN, 11 of 136 crystals with a measured structure had an imaginary mode, and in 7 crystals whose lowest mode was at 20i to 73i cm⁻¹, VASP's lay within 9 cm⁻¹ of it."}, "notes": ["Wavevectors q are in the reciprocal axes of the conventional cell.", "The values leave out spin–orbit coupling.", "The remaining notes are on the crystal's structure and ground state.", "The gap in r²SCAN+rVV10 is typically 20 to 30% too narrow, by our tests."], "structure": {"cell": {"a": 6.291, "b": 6.634, "c": 9.07, "beta": 112.49}, "sites": [["Ba", "2e", 0.1706, 0.25, 0.4129], ["Sn", "2e", 0.3008, 0.25, 1.0103], ["Si", "2e", 0.7104, 0.25, 0.7886], ["S", "2e", 0.9416, 0.25, 0.6711], ["S", "2e", 0.8967, 0.25, 0.0423], ["S", "4f", 0.5007, 0.0086, 0.2766]], "relaxed_in": "r²SCAN+rVV10", "starting_structure": "a calculated one from the Alexandria database"}, "values": {"conductivity_W_per_m_K": null}, "ground_state": {"method": "r²SCAN+rVV10", "program": "our DFT code", "energy_above_hull_meV_per_atom": 21, "magnetic_order": "none"}, "notes_on_the_results": {"notes": ["No conductivity was calculated, since the Boltzmann equation needs every phonon to be real.", "There are imaginary modes at 4 of the 8 wavevectors that were calculated. The lowest calculated mode is 25i cm⁻¹ at q = (1/2, 0, 0). It has 56% of its kinetic energy on S and 36% on Sn, and moves the atoms mostly along b. S moves furthest. So the crystal would probably distort at 0 K, unless zero-point motion prevents it. Heat can make such a structure stable, which harmonic phonons can't show."]}, "run_times": {"this_property": ["Our DFT code, r²SCAN+rVV10 single point, 110 runs: from 9 s (14 atoms, 96 k-points) to 37 s (28 atoms, 48 k-points) on 16 vCPUs, summing to 36 min.", "Our DFT code, r²SCAN DFPT permittivity and Born charges with their ground state (14 atoms, 54 k-points, further k-points of its own for the field's response): 44 s on 16 vCPUs (AMD EPYC).", "phonopy, phonon spectrum and thermal properties from given force constants (14 atoms): 4 s on 4 vCPUs (AMD EPYC).", "phonopy, phonon density of states from given force constants (14 atoms): 2 s on 4 vCPUs (AMD EPYC).", "Together these used 9.8 vCPU-hours."]}}